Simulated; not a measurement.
{"formula": "In3AlAs4", "space_group": "P-43m", "property": "a dopant's or impurity's charge states, levels and formation energy", "of": {"defect": "Sn on Al's site"}, "series": ["Guests on Al's site in In3AlAs4 (P-43m)", "Sn on Al's site in different crystals"], "results": {"r²SCAN+rVV10": {"method": {"name": "r²SCAN+rVV10 supercell at one k-point, searched from several starting structures in PBEsol, corrected for its size, and set against HSE06's band edges, with the energies of the states that are stable or nearly so from a larger supercell of 96 atoms at four k-points", "program": "VASP 6.6.1 for the supercells and the alignment of the band edges, and our DFT code for the host's permittivities, gap in HSE06 and competing phases, with our own scripts for the search, the relaxations and the size correction", "known_error": "As it's run here, 16 levels of single donors were 0.12 eV from measured ones on average, or 39% of their mean depth. It gave no value for 4 more, which may be the harder ones. The tests of the method as it's run here weren't blind: the calculation, and our rules for which values count, were refined after results on those cases had been seen, though nothing was fitted to them. With earlier builds and no larger supercell, a blind test missed our pass mark on 20 donors, whose depths were 0.15 eV from measured ones on average (75% of the mean depth). Formation energies were checked only for 8 interstitial 3d metals in Si, and were 0.43 eV (16%) from measured ones on average, and mostly too low.", "formation_energies": "They are VASP's, all lowered by 0.01 eV, which is our DFT code's difference from it on single points at a charge of +1, each with its own elements. That is because VASP's PAW files here are lighter."}, "values": {"host_band_gap_in_HSE06_eV": 1.04, "stable_charges": [1, 0], "transition_levels": [{"charges": "+1/0", "rests_on": "a hydrogen-like model with r²SCAN's band mass", "above_valence_band_eV": 1.03, "below_conduction_band_eV": 0.0, "kind": "shallow donor"}], "formation_energy_with_fermi_level_at_valence_band_top_eV": {"+1": -0.68, "0": 0.35}, "formation_energy_with_fermi_level_in_mid_gap_eV": -0.16, "growth_for_these_energies": {"favours_the_defect": "most", "chemical_potentials_from_elements_at_0_K_eV": {"Sn": -0.18, "Al": -1.22}, "in_equilibrium_with": ["the phases into which the crystal would decompose, in its place", "solid SnAs from the Materials Project", "solid AlAs from the Materials Project"]}}, "bader_charges": {"method": "Bader's partition of r²SCAN+rVV10's density in our DFT code, on VASP's structures and spins, in units of e. They are usually much smaller than formal charges.", "by_the_cell's_charge": {"+1": {"guest": 0.87, "atom_that_it_replaces": 2.08, "nearest_neighbours": [{"element": "As", "count": 4, "mean_charge": -0.78, "in_the_perfect_crystal": -1.15}]}}}, "second_code": {"method": "Our DFT code repeated the stable states in r²SCAN+rVV10 as single points on VASP's structures and spins, with its own PAW files and its own energies of the elements. It then searched each for a lower electronic state, with the spin free and the atoms held. The structures, the band edges, any change in a larger supercell and any hydrogen-like estimate are taken from the first calculation, so those aren't checked.", "formation_energy_from_the_elements_in_mid_gap": {"VASP_eV": 0.89, "dft_eV": 0.88, "difference_as_percent": -1.5}, "search_by_charge": {"+1": "It found no state more than 0.05 eV lower."}}}, "HSE06": {"method": {"name": "HSE06 supercell at one k-point, with the atoms relaxed from where r²SCAN+rVV10 left them after a search in PBEsol, and corrected for its size, with r²SCAN+rVV10's changes of energy in a larger supercell of 96 atoms at four k-points", "program": "Our DFT code, after the semilocal runs in VASP 6.6.1, with our own scripts for the search, the relaxations and the size correction", "known_error": "As it's run here, 19 levels of single donors were 0.10 eV from measured ones on average, or 32% of their mean depth. It gave no value for 1 more, which may be the harder ones. The tests of the method as it's run here weren't blind: the calculation, and our rules for which values count, were refined after results on those cases had been seen, though nothing was fitted to them. With an earlier build of VASP, no larger supercell and the atoms held, a blind test missed our pass mark on 20 donors, whose depths were 0.13 eV from measured ones on average (59% of the mean depth)."}, "values": {"host_band_gap_eV": 1.04, "stable_charges": [1, 0], "transition_levels": [{"charges": "+1/0", "rests_on": "a hydrogen-like model with r²SCAN's band mass", "above_valence_band_eV": 1.04, "below_conduction_band_eV": 0.0, "kind": "shallow donor"}]}}, "DD-RSH-CAM": {"method": {"name": "DD-RSH-CAM supercell at one k-point, with the atoms relaxed from where r²SCAN+rVV10 left them after a search in PBEsol, and corrected for its size, with r²SCAN+rVV10's changes of energy in a larger supercell of 96 atoms at four k-points", "program": "Our DFT code, after the semilocal runs in VASP 6.6.1, with our own scripts for the search, the relaxations and the size correction", "known_error": "As it's run here, 20 levels of single donors were 0.15 eV from measured ones on average, or 50% of their mean depth, and mostly too deep. The tests of the method as it's run here weren't blind: the calculation, and our rules for which values count, were refined after results on those cases had been seen, though nothing was fitted to them. With an earlier build of VASP, no larger supercell and the atoms held, a blind test missed our pass mark on 17 donors, whose depths were 0.19 eV from measured ones on average (79% of the mean depth)."}, "values": {"host_band_gap_eV": 1.15, "stable_charges": [1, 0], "transition_levels": [{"charges": "+1/0", "rests_on": "a hydrogen-like model with r²SCAN's band mass", "above_valence_band_eV": 1.15, "below_conduction_band_eV": 0.0, "kind": "shallow donor"}]}}}, "agreement": "The functionals r²SCAN+rVV10, HSE06 and DD-RSH-CAM agree that this defect can turn positive (a donor level), and that it is stable at a charge of +1 and 0. A level counts here however deep it is, and needn't dope the crystal. The one level that can be compared is (+1/0): r²SCAN+rVV10, HSE06 and DD-RSH-CAM make it shallow by the same hydrogen-like model, and differ by 1% of the gap. These results aren't independent: the hybrids start from r²SCAN+rVV10's structures and spins, or from each other's, and try no other charge, and r²SCAN+rVV10 takes HSE06's band edges.", "formation_energy_from_the_elements_in_mid_gap": {"about": "The guest comes from its element at 0 K, and any atom that it replaces returns to its own, so no compound limits their chemical potentials. The Fermi level is in the middle of HSE06's gap, and each method has its own lowest charge there. The elements have r²SCAN's structures and magnetic orders in each method, but for weak moments and moves worth under 0.05 eV, and any change that r²SCAN found in a larger supercell is added in each. Unless it's noted otherwise, the r²SCAN and rev-vdW-DF2 values are VASP's, shifted by our DFT code's difference from it on single points in r²SCAN. The HSE06 value comes from the same code and supercells as its levels, with no dispersion forces. The rev-vdW-DF2 value comes from single points in VASP on r²SCAN's structures and spins, at each charge within 0.5 eV of the lowest in r²SCAN. HSE06's and rev-vdW-DF2's formation energies haven't been checked against measurements.", "r²SCAN+rVV10": {"program": "VASP, shifted towards our DFT code", "charge": 1, "energy_eV": 0.88}, "HSE06": {"program": "our DFT code", "charge": 1, "energy_eV": 0.93, "by_charge_with_fermi_level_at_valence_band_top_eV": {"+1": 0.41}}, "rev-vdW-DF2": {"program": "VASP, shifted towards our DFT code", "charge": 1, "energy_eV": 0.92}, "agreement": {"on_the_sign": "they agree", "spread_eV": 0.05, "spread_as_percent_of_the_mean_size": 5}}, "explaining_quantities": {"about": "These are for the first supercell, and the charges that came out stable, except those whose energy is only an estimate. Each functional relaxes from the last one's structure, and stops once it's predicted to gain under 8 meV more (16 in r²SCAN, after its first step), so distances may be a few hundredths of an Å off its own minimum, or still the last one's. One k-point can split bonds that should be equal, by as much as 6% for a soft centre in a narrow gap, and so a splitting of that size doesn't show a real distortion. A guest's move off its site may be false too. Orbitals are Kohn–Sham ones at the supercell's one k-point, which misses the band edges, and count from that functional's own valence-band top with no correction for the cell's charge, so they aren't transition levels. The nearest atoms needn't all be bonded.", "host_band_edges_on_r²SCAN+rVV10's_structure_with_the_mean_potentials_aligned": {"r²SCAN+rVV10": {"valence_band_top_eV": 0.0, "conduction_band_bottom_eV": 0.74}, "HSE06": {"valence_band_top_eV": -0.17, "conduction_band_bottom_eV": 0.87}}, "host_static_permittivity_in_r²SCAN_principal_values": [13.6, 13.6, 13.6], "r²SCAN+rVV10": {"moments_and_shares": "within VASP's atomic spheres", "nearest_atoms_of_the_replaced_atom_Å": {"As": [2.48, 2.48, 2.48, 2.48]}, "by_charge": {"+1": {"no_atom_moved_in_this_functional": true, "nearest_atoms_Å": {"As": [2.63, 2.63, 2.63, 2.63]}, "guest_off_its_site_Å": 0.0, "largest_move_of_a_host_atom_Å": 0.15, "the_cell's_moment_μB": 0, "highest_filled_orbital": {"eV": -0.54, "percent_on_the_guest": 1}, "lowest_empty_orbital": {"eV": 1.68, "percent_on_the_guest": 26}}}}, "HSE06": {"moments_and_shares": "Hirshfeld's and Voronoi's, in our DFT code", "nearest_atoms_of_the_replaced_atom_Å": {"As": [2.48, 2.48, 2.48, 2.48]}, "by_charge": {"+1": {"no_atom_moved_in_this_functional": true, "nearest_atoms_Å": {"As": [2.63, 2.63, 2.63, 2.63]}, "guest_off_its_site_Å": 0.0, "largest_move_of_a_host_atom_Å": 0.15, "the_cell's_moment_μB": 0, "highest_filled_orbital": {"eV": -0.59, "percent_on_the_guest": 1}, "lowest_empty_orbital": {"eV": 2.08, "percent_on_the_guest": 15}}}}, "DD-RSH-CAM": {"moments_and_shares": "Hirshfeld's and Voronoi's, in our DFT code", "nearest_atoms_of_the_replaced_atom_Å": {"As": [2.48, 2.48, 2.48, 2.48]}, "by_charge": {"+1": {"no_atom_moved_in_this_functional": true, "nearest_atoms_Å": {"As": [2.63, 2.63, 2.63, 2.63]}, "guest_off_its_site_Å": 0.0, "largest_move_of_a_host_atom_Å": 0.15, "the_cell's_moment_μB": 0, "highest_filled_orbital": {"eV": -0.58, "percent_on_the_guest": 1}, "lowest_empty_orbital": {"eV": 2.15, "percent_on_the_guest": 15}}}}}, "structure": {"host": {"relaxed_in": "r²SCAN+rVV10", "relaxed_by": "our DFT code", "cell": {"a": 5.973}, "sites": [["In", "3c", 0, 0.5, 0.5], ["Al", "1a", 0, 0, 0], ["As", "4e", 0.2392, 0.2392, 0.2392]], "starting_structure": "an ordered model of a disordered alloy, made by putting other elements into a structure from the Materials Project or the Crystallography Open Database and relaxing it with the learned potential PET-OMat"}, "defect_in_r²SCAN+rVV10": {"supercell_vectors_Å": [[-5.973, -5.973, 5.973], [-5.973, 5.973, 5.973], [-5.973, 0.0, -11.945]], "the_16_nearest_atoms_from_the_guest_by_charge_Å": {"+1": [["As", -1.52, 1.52, -1.51], ["As", 1.52, 1.52, 1.51], ["As", 1.52, -1.51, -1.52], ["As", -1.52, -1.52, 1.52], ["In", 0.05, -3.01, 3.02], ["In", -0.04, -3.02, -3.02], ["In", -3.02, 0.04, 3.02], ["In", 3.03, -3.01, 0.04], ["In", 3.03, 0.04, -3.01], ["In", -3.03, -3.02, -0.04], ["In", 3.03, -0.03, 3.02], ["In", -3.03, -0.03, -3.02], ["In", -3.03, 3.03, 0.03], ["In", -0.02, 3.03, 3.03], ["In", 0.02, 3.03, -3.03], ["In", 3.03, 3.03, -0.03]]}}}, "notes": {"on all the methods": ["Charges from +1 to −3 were calculated, in a supercell of 48 atoms whose images lie 10.3 Å apart. There, at one mean-value k-point, away from Γ, VASP relaxed 25 defect structures with PBEsol, and then, with r²SCAN+rVV10, the best at each charge that the defect held. A relaxation stops, often at its first step in the second functional, once it is predicted to gain under 4 meV more in the first or 8 meV in the second (16 after its first step), and that gain is counted. One that runs out of steps may have up to 50 meV left. The size correction (after Kumagai and Oba) uses a static permittivity of 13.6. Of the structures in PBEsol, 4 began from random distortions, at a charge of +1. Where PBEsol left other forms near the best there, the lowest few were relaxed in r²SCAN+rVV10 too. Last, two in PBEsol began from the best structure of a nearby charge. That stage found no clearly lower state that is counted.", "At a charge of +1, it has 4 As at 2.63 Å, where Al had 4 As at 2.47 Å.", "Only the nearest neighbours are listed, so longer bonds may be left out.", "Every value leaves out spin–orbit coupling, which in r²SCAN+rVV10 narrows the host's gap by 0.10 eV (14%).", "The host was relaxed with its symmetry kept. On a coarser k-mesh that both codes took, VASP's gap with the supercell's PAW files differs from our DFT code's in HSE06 by −0.013 eV (−1.3%), and in DD-RSH-CAM by −0.074 eV (−6.4%). The conduction-band bottom is set by our DFT code's gap, so depths below it from VASP's cells would change by as much against VASP's own.", "DD-RSH-CAM's share of exact exchange comes from the electronic permittivity in r²SCAN, and wasn't made self-consistent. Fitted to the screening in the random-phase approximation on r²SCAN's bands, its inverse range is 1.17 Å⁻¹.", "The search can still miss a lower structure. In 91 settled defects of a random sample, twelve further random starting structures at each charge that they held lowered the least energy at some Fermi level by over 0.1 eV in 11, in r²SCAN's first supercell. The median of those falls was 0.4 eV (17% of the gap), and the largest 1.9 eV. Counting unstable charges too, 27 of 424 states fell by over 0.1 eV. This record's values include no such further random structures.", "To scale any error here, 0.1 eV is 9.6% of this crystal's gap in HSE06. The tests and other runs of ours that the methods' notes cite mostly used earlier builds of the programs."], "on r²SCAN+rVV10": ["Aligned by the mean electrostatic potential, HSE06's valence-band top lies 0.17 eV below r²SCAN+rVV10's, and its conduction-band bottom 0.13 eV above r²SCAN+rVV10's, whose gap is 0.74 eV with the supercell's settings. Unless it is said below, a deep level stays put while those edges move, so its depth changes by that edge's shift.", "With r²SCAN+rVV10, VASP also relaxed the states that are stable or nearly so in a larger supercell, of 96 atoms whose images lie 14.6 Å apart, and corrected them likewise. That changed their energies by +0.01 eV at +1. In that cell they and the perfect crystal were last relaxed with four k-points in place of one, which by itself changed their energies by up to 0.01 eV. The results include those changes, while the structures are the first cell's. Any other charge takes the change of the nearest one that was repeated. Counting from the valence-band top, the first cell alone gave (+1/0) shallow, under 0.01 eV from the conduction-band bottom by a hydrogen-like model.", "The level (+1/0) is shallow: no deeper state of its electron was found by a search that began in PBEsol, and a hydrogen-like model with a calculated band mass of 0.076 free-electron masses binds it by under 0.01 eV.", "These energies put the crystal 8 meV per atom above its competing phases of other formulas, which is within the functional's error, so it is taken as level with them, which narrows the chemical potentials' range or fixes them.", "With the Fermi level at the valence-band top, the formation energy is 2.71 eV at a charge of −1, 4.85 eV at −2 and 6.85 eV at −3. By these runs those charges are never stable, and in a larger cell the defect may not keep them.", "With the Fermi level less than 0.68 eV above the valence-band top its energy is below zero, so it would form until it had pushed the Fermi level back.", "The chemical potentials rest on energies at 0 K in r²SCAN+rVV10, by our DFT code, of the elements, the host and any competing phases, each relaxed within its symmetry and searched for lower magnetic states in small cells. Those phases were picked from lists of known and predicted crystals by earlier calculations and learned potentials' estimates, so one may have been missed. Unmeasured cells that seem to be only the host with a little of the guest weren't counted.", "The formation energy depends only on the difference between the two chemical potentials, and other pairs may give the same."], "on HSE06": ["Our DFT code then relaxed the perfect cell and five of the defect's structures in HSE06, on the same lattice but without dispersion forces. The perfect cell's atoms hardly moved. The valence-band top and the gap of 1.04 eV are HSE06's by our DFT code for the crystal's own cell, whose atoms were relaxed likewise, but on a k-mesh and with its symmetry kept. That hardly changed the gap.", "At each structure's end our DFT code searched for a lower electronic state, with the net spin free. The atoms were held in that search, so it can miss a state that is lower only once they have moved. For the states that count it found none more than 0.03 eV lower.", "With r²SCAN+rVV10, VASP also relaxed the states that are stable or nearly so in a larger supercell, of 96 atoms whose images lie 14.6 Å apart, and corrected them likewise. That changed their energies by +0.01 eV at +1. In that cell they and the perfect crystal were last relaxed with four k-points in place of one, which by itself changed their energies by up to 0.01 eV. HSE06 wasn't run in that cell, and its energies at those charges are given the same changes. Any other charge takes the change of the nearest one that was repeated.", "As the Fermi level rises through the gap, the defect's charge goes from +1 to 0. (+1/0) is shallow: no deeper state of its electron was found, and a hydrogen-like model with a calculated band mass of 0.076 free-electron masses binds it by under 0.01 eV. No negative state was found to be stable in the gap.", "Counting from the valence-band top, the study from r²SCAN+rVV10's energies, in the same gap, has (+1/0) shallow, under 0.01 eV from the conduction-band bottom by a hydrogen-like model.", "The defect's own relaxation in HSE06 gained 0.00 eV at +1, 0.00 eV at 0, 0.01 eV at −1, 0.01 eV at −2 and 0.06 eV at −3.", "A shallow level's depth isn't the hybrid's own, since the model takes the mass and permittivity that the study in r²SCAN used."], "on DD-RSH-CAM": ["Our DFT code then relaxed the perfect cell and five of the defect's structures in DD-RSH-CAM, on the same lattice but without dispersion forces. The perfect cell's atoms hardly moved. The valence-band top and the gap of 1.15 eV are DD-RSH-CAM's by our DFT code for the crystal's own cell, whose atoms were relaxed likewise, but on a k-mesh and with its symmetry kept. That hardly changed the gap. DD-RSH-CAM's share of exact exchange falls from 100% at short range to 9% at long range, which is the inverse of the crystal's electronic permittivity, and is half way between at 0.4 Å.", "At each structure's end our DFT code searched for a lower electronic state, with the net spin free. The atoms were held in that search, so it can miss a state that is lower only once they have moved. For the states that count it found none more than 0.03 eV lower.", "With r²SCAN+rVV10, VASP also relaxed the states that are stable or nearly so in a larger supercell, of 96 atoms whose images lie 14.6 Å apart, and corrected them likewise. That changed their energies by +0.01 eV at +1. In that cell they and the perfect crystal were last relaxed with four k-points in place of one, which by itself changed their energies by up to 0.01 eV. DD-RSH-CAM wasn't run in that cell, and its energies at those charges are given the same changes. Any other charge takes the change of the nearest one that was repeated.", "As the Fermi level rises through the gap, the defect's charge goes from +1 to 0. (+1/0) is shallow: no deeper state of its electron was found, and a hydrogen-like model with a calculated band mass of 0.076 free-electron masses binds it by under 0.01 eV. No negative state was found to be stable in the gap.", "Counting from the valence-band top, the study from r²SCAN+rVV10's energies, in HSE06's gap of 1.0 eV, has (+1/0) shallow, under 0.01 eV from the conduction-band bottom by a hydrogen-like model.", "The defect's own relaxation in DD-RSH-CAM gained 0.00 eV at +1, 0.00 eV at 0, 0.01 eV at −1, 0.01 eV at −2 and 0.02 eV at −3.", "A shallow level's depth isn't the hybrid's own, since the model takes the mass and permittivity that the study in r²SCAN used."]}, "run_times": ["HSE06 single point, with a search for lower states, in our DFT code (48 atoms): 138 s on 8 vCPUs (AMD EPYC).", "HSE06 relaxation, with a search for lower states, in our DFT code, 6 runs (48 atoms): 60 to 384 s each on 8 vCPUs (AMD EPYC).", "HSE06 band edges of the host in our DFT code (8 atoms): 7 s on 16 vCPUs (AMD EPYC).", "HSE06 relaxation of the host's own cell in our DFT code (8 atoms): 22 s on 8 vCPUs (Intel Xeon).", "HSE06 band edges of the host in our DFT code (8 atoms): 18 s on 8 vCPUs (AMD EPYC).", "DD-RSH-CAM single point, with a search for lower states, in our DFT code (48 atoms): 179 s on 8 vCPUs (AMD EPYC).", "DD-RSH-CAM relaxation, with a search for lower states, in our DFT code, 6 runs (48 atoms): 82 to 1,292 s each on 8 vCPUs (AMD EPYC, Intel Xeon).", "DD-RSH-CAM band edges of the host in our DFT code (8 atoms): 8 s on 16 vCPUs (AMD EPYC).", "DD-RSH-CAM relaxation of the host's own cell in our DFT code (8 atoms): 57 s on 8 vCPUs (Intel Xeon).", "DD-RSH-CAM band edges of the host in our DFT code (8 atoms): 63 s on 8 vCPUs (Intel Xeon).", "HSE06 single point of a reference in our DFT code, 2 runs (1 to 2 atoms): 11 to 12 s each on 8 vCPUs (AMD EPYC).", "r²SCAN+rVV10 single point, with a search for lower states, in our DFT code, 2 runs (48 atoms): 31 to 86 s each on 8 vCPUs (AMD EPYC, Intel Xeon).", "r²SCAN+rVV10 single point of a reference in our DFT code, 2 runs (1 to 2 atoms): 4 to 8 s each on 8 vCPUs (AMD EPYC)."]}